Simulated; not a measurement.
{"formula": "CuTe2", "space_group": "Pa-3", "property": "shifts of the vibrations at Γ with pressure", "method": {"name": "harmonic modes at Γ, from force constants by perturbation theory in r²SCAN, in cells with 2% less and more volume, with the shape and atoms relaxed", "program": "The DFT code, with our own scripts for the modes and their slopes", "known_error": "In our only test on a metal, Sb, the slope was nearly twice the measured one, while in 14 insulators without moments, half of 62 measured slopes, all under 10 cm⁻¹ per GPa, were met within 0.4."}, "notes": ["A Grüneisen parameter is −d ln ν/d ln V, and a slope is that times the frequency over the bulk modulus, both at zero pressure and 0 K.", "In our tests, two codes' Grüneisen parameters differed by up to 0.15 for lines above 170 cm⁻¹, and mostly by up to 0.4 for those from 90 to 150, and none under 90 was compared. For a line near 90 cm⁻¹ that pressure softens fast, they were −5.9 and −4.4.", "In our tests on 20 non-magnetic metals in r²SCAN, 1.5 times the k-points along each axis changed the highest line's Grüneisen parameter by 3% or less in 18, and by 10 and 14% in the other two.", "The k-points can move a metal's low modes far: in our tests a denser mesh raised one by half in one metal, and made a large imaginary one real in another.", "The values leave out spin–orbit coupling.", "The remaining notes are on the crystal's structure and ground state.", "A real form can lie above another if it is made at high pressure or temperature. DFT can also misrank two forms, as r²SCAN puts rutile above anatase, and hcp Co above bcc."], "caution": "Some of these results are doubtful; see the notes after them.", "values": {"highest_mode_slope_cm-1_per_GPa": -1.2, "highest_mode_gruneisen_parameter": -0.4, "least_gruneisen_parameter_of_modes_from_50_cm-1": -0.4, "modes": [{"frequency_cm-1": 66, "symmetry": "Eu", "allowed_in": "neither Raman nor infrared", "gruneisen_parameter": 0.5, "slope_cm-1_per_GPa": 0.6, "kinetic_energy_and_motion": "Te 57%, Cu 43%"}, {"frequency_cm-1": 66, "symmetry": "Tu", "allowed_in": "infrared", "gruneisen_parameter": 0.8, "slope_cm-1_per_GPa": 1.0, "kinetic_energy_and_motion": "Te 64%, Cu 36%"}, {"frequency_cm-1": 70, "symmetry": "Tg", "allowed_in": "Raman", "gruneisen_parameter": 2.8, "slope_cm-1_per_GPa": 3.6, "kinetic_energy_and_motion": "Te 100%"}, {"frequency_cm-1": 70, "symmetry": "Au", "allowed_in": "neither Raman nor infrared", "gruneisen_parameter": 1.4, "slope_cm-1_per_GPa": 1.8, "kinetic_energy_and_motion": "Te 87%"}, {"frequency_cm-1": 81, "symmetry": "Eg", "allowed_in": "Raman", "gruneisen_parameter": 2.4, "slope_cm-1_per_GPa": 3.6, "kinetic_energy_and_motion": "Te 100%"}, {"frequency_cm-1": 84, "symmetry": "Tu", "allowed_in": "infrared", "gruneisen_parameter": 1.4, "slope_cm-1_per_GPa": 2.2, "kinetic_energy_and_motion": "Cu 63%, Te 37%"}, {"frequency_cm-1": 107, "symmetry": "Au", "allowed_in": "neither Raman nor infrared", "gruneisen_parameter": 2.4, "slope_cm-1_per_GPa": 4.7, "kinetic_energy_and_motion": "Cu 87%; stretches Cu–Te"}, {"frequency_cm-1": 109, "symmetry": "Tg", "allowed_in": "Raman", "gruneisen_parameter": 1.9, "slope_cm-1_per_GPa": 3.9, "kinetic_energy_and_motion": "Te 100%"}, {"frequency_cm-1": 114, "symmetry": "Tu", "allowed_in": "infrared", "gruneisen_parameter": 2.7, "slope_cm-1_per_GPa": 5.6, "kinetic_energy_and_motion": "Cu 64%, Te 36%; stretches Cu–Te"}, {"frequency_cm-1": 117, "symmetry": "Tu", "allowed_in": "infrared", "gruneisen_parameter": 3.3, "slope_cm-1_per_GPa": 7.2, "kinetic_energy_and_motion": "Cu 72%, Te 28%; stretches Cu–Te"}, {"frequency_cm-1": 120, "symmetry": "Eu", "allowed_in": "neither Raman nor infrared", "gruneisen_parameter": 3.7, "slope_cm-1_per_GPa": 8.2, "kinetic_energy_and_motion": "Cu 57%, Te 43%; stretches Cu–Te"}, {"frequency_cm-1": 128, "symmetry": "Tu", "allowed_in": "infrared", "gruneisen_parameter": 3.0, "slope_cm-1_per_GPa": 7.1, "kinetic_energy_and_motion": "Te 54%, Cu 46%; stretches Cu–Te"}, {"frequency_cm-1": 145, "symmetry": "Ag", "allowed_in": "Raman", "gruneisen_parameter": -0.4, "slope_cm-1_per_GPa": -1.0, "kinetic_energy_and_motion": "Te 100%; stretches Te–Te"}, {"frequency_cm-1": 162, "symmetry": "Tg", "allowed_in": "Raman", "gruneisen_parameter": -0.4, "slope_cm-1_per_GPa": -1.2, "kinetic_energy_and_motion": "Te 100%; stretches Te–Te"}], "bulk_modulus_GPa": 54}, "structure": {"cell": {"a": 6.638}, "sites": [["Cu", "4a", 0, 0, 0], ["Te", "8c", 0.3792, 0.3792, 0.3792]], "relaxed_in": "r²SCAN", "starting_structure": "a calculated one from the Materials Project"}, "ground_state": {"method": "r²SCAN", "program": "dft", "energy_above_hull_meV_per_atom": 56, "magnetic_order": "none"}, "notes_on_the_results": {"notes": ["If it's really a metal, free electrons largely hide the infrared lines.", "A separate calculation of its harmonic spectrum, by frozen waves, found no imaginary mode at its own wavevectors.", "The remaining notes are on the crystal's structure and ground state.", "Another structure of this formula, one built by analogy with a form of AuTe₂, in space group P2/c, lies 20 meV per atom below the crystal."]}, "run_times": {"this_property": ["r²SCAN relaxation in a fixed cell, 3 runs (12 atoms, 432 k-points, 3 steps): 9 to 19 s each on 16 vCPUs (AMD EPYC), summing to 46 s.", "r²SCAN DFPT Γ-point phonons with their ground state, 3 runs (12 atoms, 432 k-points): 14 to 15 min each on 16 vCPUs (AMD EPYC), summing to 44 min.", "Together these used 12 vCPU-hours."]}}